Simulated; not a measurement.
{"formula": "TiGeTe", "space_group": "P4/nmm", "property": "orbital make-up of the electronic states", "method": {"name": "r²SCAN+rVV10, with Löwdin's projections of the states", "program": "our DFT code", "known_error": "In our tests on 61 crystals, our DFT code and VASP agreed within 0.05 eV on a centre and 1 point on a share nine times in ten, but another choice of orbitals often changes a share by 10 to 60% of itself, and typically moves a centre by 0.1 eV, or by 0.3 for an early metal's d and 0.7 for a metal's p."}, "notes": ["Our DFT code projects the states on free atoms' orbitals, made orthogonal by Löwdin's method, and our own script averages over energy, so counts and shares are approximate.", "A shell's centre is the mean energy of the middle 80% of its filled states, over all its element's atoms, and its marks are the means around their 10% and 90% points. Its count includes its share of the bonds, so a formally empty shell has one too.", "Energies are from the Fermi level, and states are counted down to −17 eV. A shell may have gaps between its marks, so its centre is a mean and needn't be a level. Weight in a distant band can pull a mark far out, and the centre too.", "Densities of states are of both spins, and are converged to about 5%, except beside narrow peaks and in dips. Those at the Fermi level are averaged over about 0.1 eV, so beside a steep edge they take in its tail.", "The rest of the states lies in shells that aren't named, such as most elements' outer s, or in no orbital, as between the atoms. Most metals' empty p shells aren't projected on, so their neighbours' counts and shares take in part of that weight.", "These states are calculated without spin–orbit coupling, which would split Te 5p."], "values": {"filled_shells": {"Ti 3d": {"electrons_per_atom": 2.9, "centre_eV": -2.1, "lower_mark_eV": -5.8, "upper_mark_eV": -0.7}, "Ge 4s": {"electrons_per_atom": 1.4, "centre_eV": -8.93, "lower_mark_eV": -12.3, "upper_mark_eV": -3.7}, "Ge 4p": {"electrons_per_atom": 2.8, "centre_eV": null, "lower_mark_eV": null, "upper_mark_eV": -1.2}, "Te 5s": {"electrons_per_atom": 1.8, "centre_eV": -11.55, "lower_mark_eV": -12.5, "upper_mark_eV": -8.4}, "Te 5p": {"electrons_per_atom": 4.4, "centre_eV": -3.17, "lower_mark_eV": -5.3, "upper_mark_eV": -1.2}}, "states_at_the_fermi_level_per_eV_per_atom": 0.25, "mean_states_per_eV_per_atom_in_ranges_from_the_fermi_level": {"−1.5 to 0 eV": 0.51, "−0.3 to 0 eV": 0.18, "0 to 0.3 eV": 0.36, "0 to 1.5 eV": 0.62}, "shares_at_the_fermi_level_percent": {"Ti 3d": 69, "Ge 4p": 13, "Te 5p": 11, "Ge 4s": 3, "Te 5s": 1, "the rest": 3}, "states_at_the_fermi_level_per_eV_per_atom_of_its_element": {"Ti 3d": 0.52, "Ge 4s": 0.019, "Ge 4p": 0.099, "Te 5s": 0.006, "Te 5p": 0.085}}, "structure": {"origin_choice": 2, "cell": {"a": 3.633, "c": 9.433}, "sites": [["Ti", "2c", 0.25, 0.25, 0.2154], ["Ge", "2a", 0.75, 0.25, 0], ["Te", "2c", 0.25, 0.25, 0.6545]], "relaxed_in": "r²SCAN+rVV10", "starting_structure": "a calculated one from the Open Quantum Materials Database"}, "ground_state": {"method": "r²SCAN+rVV10", "program": "our DFT code", "energy_above_hull_meV_per_atom": 0, "magnetic_order": "none"}, "notes_on_the_results": {"notes": ["Part of Ge 4p lies far down, among the s bands, which pull its lower mark down to −9.7 eV, and can pull its centre too, which comes out at −3.92 eV, so neither is given as a value.", "Within 1.5 eV of the Fermi level the density of states, per eV and atom and averaged over about 0.1 eV, is highest (1.01) at the upper end of that range. Within 1.5 eV of the Fermi level it is lowest (0.17) at −0.15 eV."]}, "run_times": {"this_property": ["Our DFT code, r²SCAN+rVV10 single point with density of states (6 atoms, 400 k-points, 2,268-point k-mesh for the density of states): 13 s on 16 vCPUs (AMD EPYC)."]}}